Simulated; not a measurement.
{"formula": "CaPd3Ti4O12", "space_group": "Im-3", "property": "phonon spectrum", "method": {"name": "harmonic phonons by finite displacements in r²SCAN", "program": "Our DFT code for the forces and phonopy 4.13 for the interpolation, with our own scripts for the force constants and sums", "known_error": "In our tests of r²SCAN, 11 of 136 crystals with a measured structure had an imaginary mode, and in 7 crystals whose lowest mode was at 20i to 73i cm⁻¹, VASP's lay within 9 cm⁻¹ of it."}, "notes": ["The force constants are from frozen waves at 3 distinct wavevectors, on a superlattice that is at least 12 Å across.", "The LO–TO splitting is from Born charges and ε∞ found by perturbation theory in our DFT code with r²SCAN.", "The zone's boundary is listed only where a wave doubles the cell.", "The dispersion's lines are in the reciprocal axes of the conventional cell, and run from Γ up to the wave that doubles the primitive cell. A point with * is interpolated, which is least sure for the lowest branches, and can make a real mode imaginary. At ζ = 0 the longitudinal modes have their shift for that direction.", "A negative frequency is an imaginary one.", "The remaining notes are on the crystal's structure and ground state.", "The measured crystal that matches it was made under high pressure, and may be only metastable at normal pressure."], "caution": "Some of these results are doubtful; see the notes after them.", "values": {"has_imaginary_modes": true, "most_imaginary_frequency_cm-1": -95, "most_imaginary_at": "Γ", "highest_frequency_cm-1": 726, "optical_frequencies_at_gamma_cm-1": [-95, -95, -88, -88, -88, -54, 129, 129, 129, 141, 141, 141, 167, 167, 167, 264, 264, 264, 294, 294, 294, 304, 304, 308, 308, 308, 340, 340, 340, 350, 350, 350, 382, 382, 402, 423, 423, 423, 424, 424, 424, 428, 488, 488, 488, 490, 490, 490, 516, 516, 516, 526, 570, 570, 686, 686, 686], "frequencies_at_zone_boundary_cm-1": {"N": [-79, -75, 107, 110, 110, 112, 134, 137, 145, 145, 150, 156, 163, 184, 221, 226, 232, 239, 244, 253, 258, 260, 264, 274, 286, 292, 297, 307, 308, 323, 325, 341, 360, 364, 366, 376, 383, 406, 414, 423, 434, 450, 454, 454, 472, 473, 484, 488, 490, 498, 506, 508, 516, 560, 564, 570, 661, 669, 688, 694], "H": [-78, -78, -78, -68, -68, -68, 138, 138, 138, 155, 155, 155, 174, 174, 174, 190, 190, 190, 202, 202, 202, 283, 283, 283, 295, 295, 295, 309, 320, 320, 351, 351, 351, 373, 373, 374, 374, 374, 408, 408, 408, 461, 461, 461, 480, 480, 480, 484, 484, 492, 524, 524, 524, 564, 575, 575, 656, 656, 656, 726]}, "dispersion_cm-1": {"(ζ, 0, 0)": {"ζ = 0": [-95, -95, -88, -88, -54, 0, 0, 0, 127, 129, 129, 139, 141, 141, 160, 167, 167, 188, 264, 264, 283, 294, 294, 294, 304, 304, 308, 308, 329, 340, 340, 340, 350, 350, 382, 382, 402, 422, 423, 423, 424, 424, 424, 428, 475, 488, 488, 488, 490, 490, 516, 517, 517, 526, 569, 569, 646, 686, 686, 686], "ζ = 1/2*": [-88, -81, -76, -65, 84, 91, 133, 136, 139, 140, 142, 144, 153, 160, 174, 180, 229, 230, 242, 248, 260, 260, 261, 288, 293, 297, 314, 323, 331, 334, 336, 338, 342, 344, 352, 389, 394, 396, 398, 422, 438, 453, 459, 459, 467, 470, 482, 489, 490, 497, 501, 513, 522, 548, 572, 573, 665, 670, 672, 708], "ζ = 1": [-78, -78, -78, -68, -68, -68, 138, 138, 138, 155, 155, 155, 174, 174, 174, 190, 190, 190, 202, 202, 202, 283, 283, 283, 295, 295, 295, 309, 320, 320, 351, 351, 351, 373, 373, 374, 374, 374, 408, 408, 408, 461, 461, 461, 480, 480, 480, 484, 484, 492, 524, 524, 524, 564, 575, 575, 656, 656, 656, 726]}, "(ζ, ζ, 0)": {"ζ = 0": [-95, -95, -88, -88, -54, 0, 0, 0, 127, 129, 129, 139, 141, 141, 160, 167, 167, 188, 264, 264, 283, 294, 294, 294, 304, 304, 308, 308, 329, 340, 340, 340, 350, 350, 382, 382, 402, 422, 423, 423, 424, 424, 424, 428, 475, 488, 488, 488, 490, 490, 516, 517, 517, 526, 569, 569, 646, 686, 686, 686], "ζ = 1/4*": [-83, -82, 63, 67, 86, 97, 114, 119, 128, 133, 141, 142, 146, 149, 173, 174, 176, 203, 250, 260, 266, 287, 295, 298, 303, 304, 305, 312, 323, 324, 333, 340, 340, 357, 369, 391, 404, 409, 416, 416, 426, 441, 444, 447, 466, 474, 484, 485, 492, 502, 508, 513, 513, 544, 570, 571, 650, 681, 687, 690], "ζ = 1/2": [-79, -75, 107, 110, 110, 112, 134, 137, 145, 145, 150, 156, 163, 184, 221, 226, 232, 239, 244, 253, 258, 260, 264, 274, 286, 292, 297, 307, 308, 323, 325, 341, 360, 364, 366, 376, 383, 406, 414, 423, 434, 450, 454, 454, 472, 473, 484, 488, 490, 498, 506, 508, 516, 560, 564, 570, 661, 669, 688, 694]}, "(ζ, ζ, ζ)": {"ζ = 0": [-95, -95, -88, -88, -54, 0, 0, 0, 127, 129, 129, 139, 141, 141, 160, 167, 167, 188, 264, 264, 283, 294, 294, 294, 304, 304, 308, 308, 329, 340, 340, 340, 350, 350, 382, 382, 402, 422, 423, 423, 424, 424, 424, 428, 475, 488, 488, 488, 490, 490, 516, 517, 517, 526, 569, 569, 646, 686, 686, 686], "ζ = 1/2*": [115, 115, 124, 124, 124, 139, 139, 139, 149, 149, 149, 160, 221, 221, 221, 229, 229, 254, 254, 254, 255, 255, 255, 278, 278, 278, 282, 310, 310, 310, 333, 333, 348, 348, 348, 399, 417, 417, 417, 425, 425, 443, 443, 443, 470, 470, 470, 500, 506, 506, 512, 512, 512, 561, 561, 561, 664, 682, 682, 682], "ζ = 1": [-78, -78, -78, -68, -68, -68, 138, 138, 138, 155, 155, 155, 174, 174, 174, 190, 190, 190, 202, 202, 202, 283, 283, 283, 295, 295, 295, 309, 320, 320, 351, 351, 351, 373, 373, 374, 374, 374, 408, 408, 408, 461, 461, 461, 480, 480, 480, 484, 484, 492, 524, 524, 524, 564, 575, 575, 656, 656, 656, 726]}}, "density_of_states": {"bin_width_cm-1": 40, "percent_of_modes": [1, 2, 5, 11, 5, 5, 6, 11, 9, 5, 7, 9, 10, 2, 3, 0, 4, 3, 0], "percent_imaginary": 2.8}, "mean_frequency_cm-1": null, "zero_point_energy_meV_per_atom": null, "vibrational_entropy_J_per_K_mol_atoms": null, "isochoric_heat_capacity_J_per_K_mol_atoms": null}, "structure": {"cell": {"a": 7.494}, "sites": [["Ca", "2a", 0, 0, 0], ["Pd", "6b", 0, 0.5, 0.5], ["Ti", "8c", 0.25, 0.25, 0.25], ["O", "24g", 0, 0.179, 0.2947]], "relaxed_in": "r²SCAN", "starting_structure": "a measured one from the Crystallography Open Database"}, "ground_state": {"method": "r²SCAN", "program": "our DFT code", "energy_above_hull_meV_per_atom": 80, "magnetic_order": "none"}, "notes_on_the_results": {"notes": ["There are imaginary modes at 3 of the 3 wavevectors that were calculated. The lowest calculated mode is 95i cm⁻¹ at Γ. It has 100% of its kinetic energy on Ti. Ti moves furthest. So the crystal would distort at 0 K, unless zero-point motion prevents it. Heat can make such a structure stable, which harmonic phonons can't show.", "The optical frequencies at Γ are without the shift of the longitudinal modes, which takes none above the highest.", "The sums over the modes don't count as values, since they need every mode to be real. With every imaginary mode, which is 2.8% of all, taken as a real one of the same size, the sums over the zone give a mean frequency of 338 cm⁻¹, a zero-point energy of 62.8 meV per atom, and at 298 K an entropy of 19.9 and a heat capacity of 19.6 J/(K·mol of atoms). The lowest gap in the spectrum runs from 575 to 646 cm⁻¹.", "The remaining notes are on the crystal's structure and ground state.", "In our tests on compounds of Rh, Ir, Pd, Pt or Au with oxygen or a halogen, so narrow a gap in r²SCAN was typically 45 to 65% narrower than HSE06's, which may itself be too wide."]}, "run_times": {"this_property": ["Our DFT code, r²SCAN single point (20 atoms, 256 k-points): 18 s on 4 vCPUs (AMD EPYC).", "Our DFT code, r²SCAN single point, 28 runs: from 29 s (20 atoms, 256 k-points) to 93 s (40 atoms, 128 k-points) on 16 vCPUs, summing to 31 min.", "Our DFT code, r²SCAN DFPT permittivity and Born charges with their ground state (20 atoms, 6×6×6 k-mesh, further k-points of its own for the field's response): 39 s on 16 vCPUs (AMD EPYC).", "phonopy, phonon spectrum and thermal properties from given force constants (20 atoms): 5 s on 4 vCPUs (Intel Xeon).", "phonopy, phonon density of states from given force constants (20 atoms): 2 s on 4 vCPUs (Intel Xeon).", "phonopy, phonon dispersion from given force constants (20 atoms): 1 s on 4 vCPUs (Intel Xeon).", "Together these used 8.4 vCPU-hours."]}}